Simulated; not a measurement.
{"formula": "Pd3VTe4", "space_group": "P-43m", "property": "orbital make-up of the electronic states", "method": {"name": "r²SCAN+rVV10, with Löwdin's projections of the states", "program": "our DFT code", "known_error": "In our tests on 61 crystals, our DFT code and VASP agreed within 0.05 eV on a centre and 1 point on a share nine times in ten, but another choice of orbitals often changes a share by 10 to 60% of itself, and typically moves a centre by 0.1 eV, or by 0.3 for an early metal's d and 0.7 for a metal's p."}, "notes": ["Our DFT code projects the states on free atoms' orbitals, made orthogonal by Löwdin's method, and our own script averages over energy, so counts and shares are approximate.", "A shell's centre is the mean energy of the middle 80% of its filled states, over all its element's atoms, and its marks are the means around their 10% and 90% points. Its count includes its share of the bonds, so a formally empty shell has one too.", "Energies are from the Fermi level, and states are counted down to −12 eV, or −17 for V 3d, Te 5s and Te 5p. A shell may have gaps between its marks, so its centre is a mean and needn't be a level. Weight in a distant band can pull a mark far out, and the centre too.", "Densities of states are of both spins, and are converged to about 5%, except beside narrow peaks and in dips. Those at the Fermi level are averaged over about 0.1 eV, so beside a steep edge they take in its tail.", "The rest of the states lies in shells that aren't named, such as most elements' outer s, or in no orbital, as between the atoms. Most metals' empty p shells aren't projected on, so their neighbours' counts and shares take in part of that weight.", "These states are calculated without spin–orbit coupling, which would split Te 5p.", "The remaining notes are on the crystal's structure and ground state.", "r²SCAN+rVV10 can give a metal moments that are too large, or that the real one lacks, and can choose the wrong order."], "structure": {"cell": {"a": 5.959}, "sites": [["Pd", "3c", 0, 0.5, 0.5], ["V", "1b", 0.5, 0.5, 0.5], ["Te", "4e", 0.2446, 0.2446, 0.2446]], "relaxed_in": "r²SCAN+rVV10", "starting_structure": "a calculated one, made by putting other elements into a structure from the Materials Project or the Crystallography Open Database and relaxing it with the learned potential PET-OMat"}, "values": {"filled_shells": {"Pd 4d": {"electrons_per_atom": 9.3, "centre_eV": -3.24, "lower_mark_eV": -4.7, "upper_mark_eV": -1.3}, "V 3d": {"electrons_per_atom": 3.9, "centre_eV": -1.56, "lower_mark_eV": -4.3, "upper_mark_eV": -0.3}, "Te 5s": {"electrons_per_atom": 1.8, "centre_eV": -11.66, "lower_mark_eV": -12.2, "upper_mark_eV": -6.8}, "Te 5p": {"electrons_per_atom": 4.2, "centre_eV": -3.31, "lower_mark_eV": -5.0, "upper_mark_eV": -0.8}}, "states_at_the_fermi_level_per_eV_per_atom": 0.69, "mean_states_per_eV_per_atom_in_ranges_from_the_fermi_level": {"−1.5 to 0 eV": 0.84, "−0.3 to 0 eV": 0.86, "0 to 0.3 eV": 0.51, "0 to 1.5 eV": 0.53}, "shares_at_the_fermi_level_percent": {"Te 5p": 49, "Pd 4d": 28, "V 3d": 17, "Te 5s": 1, "the rest": 5}, "states_at_the_fermi_level_per_eV_per_atom_of_its_element": {"Pd 4d": 0.52, "V 3d": 0.96, "Te 5s": 0.008, "Te 5p": 0.68}}, "ground_state": {"method": "r²SCAN+rVV10", "program": "our DFT code", "energy_above_hull_meV_per_atom": 137, "magnetic_order": "ferromagnetic"}, "notes_on_the_results": {"notes": ["Within 1.5 eV of the Fermi level the density of states, per eV and atom and averaged over about 0.1 eV, is highest (1.52) at the lower end of that range. Within 1.5 eV of the Fermi level it is lowest (0.31) at +0.70 eV."]}, "run_times": {"this_property": ["Our DFT code, r²SCAN+rVV10 single point with density of states, 2 runs (8 atoms, 11×11×11 k-mesh for the density of states, spin-polarised): 88 s (6×6×6 k-mesh) and 2.4 min (9×9×9 k-mesh) on 16 vCPUs (AMD EPYC)."]}}